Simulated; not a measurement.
{"formula": "RhSbS", "space_group": "P2_13", "property": "surface energy and band edges", "of": {"face": "(1 1 0)", "termination": "S, with Rh at 0.91 Å beneath it as cut"}, "method": {"name": "r²SCAN on a slab, with HSE06 for the band edges that are marked so", "program": "our DFT code", "known_error": "In our tests on ten faces, ionisation energies were on average 0.4 eV off in HSE06 and 0.8 in r²SCAN, and up to 1.1 and 1.7 too low (MgO), and seven faces' affinities 0.3 and 0.4 eV off on average, and up to 0.9 and 1.2; the surface energy is untested."}, "notes": ["The band edges are the crystal's own, and leave out the face's states in the gap.", "The cut parts a slightly buckled plane of atoms, and a face that ends in the whole plane can have very different values.", "The cut breaks 11.5 Rh–S (2.47 Å) and 3.8 Rh–Sb (2.59 Å) bonds per nm², for the two new faces together.", "The slab is bare and stoichiometric. A learned potential (PET-OMat) chose its cut and starting positions, from which r²SCAN relaxed it, with its middle held. A reconstruction may have been missed.", "The values leave out spin–orbit coupling."], "caution": "The crystal's structure or ground state is in some doubt; see the notes after the results.", "values": {"surface_energy_J_per_m2": 1.36, "ionisation_energy_eV": 5.21, "electron_affinity_eV": 4.11, "ionisation_energy_hse06_eV": 5.38, "electron_affinity_hse06_eV": 3.88, "gap_at_face_eV": 0.15, "filled_surface_states_above_valence_top_eV": 0.6, "empty_surface_states_below_conduction_bottom_eV": 0.35, "tensile_surface_stress_averaged_over_directions_N_per_m": 0.7, "outer_atoms_move_out_from_slab_middle_A": {"S": -0.09}}, "structure": {"cell": {"a": 6.07}, "sites": [["Rh", "4a", 0.261, 0.261, 0.261], ["Sb", "4a", 0.6296, 0.6296, 0.6296], ["S", "4a", 0.8674, 0.8674, 0.8674]], "relaxed_in": "r²SCAN", "starting_structure": "a calculated one from the Materials Project", "slab": {"atoms": 60, "thickness_A": 21.5, "surface_cell": {"a": 6.07, "b": 8.58, "gamma": 90.0}}}, "ground_state": {"method": "r²SCAN", "program": "our DFT code", "energy_above_hull_meV_per_atom": 0, "magnetic_order": "none"}, "notes_on_the_results": {"notes": ["Relaxing forms new Sb–S bonds of 2.61 Å.", "The band edges in HSE06 rest on its gap for the crystal, of 1.50 eV. In our tests on eight semiconductors of Ru or Ir, HSE06's gaps were 0.3 eV wider than measured on average, and r²SCAN's were the nearer in six.", "Another cut of this face gives 1.4 J/m².", "The remaining notes are on the crystal's structure and ground state.", "Only estimates put some other structures of this formula higher, so one may still be lower. They rest partly on a stored DFT result in VASP's r²SCAN+D3, shifted by a fit to the scale of our DFT code's r²SCAN, and partly on a structure that a learned potential relaxed, and DFT didn't.", "Without spin–orbit coupling, a narrow gap in r²SCAN of a compound of Sb, Te, Hg or Tl can be too wide as well as too narrow."]}, "run_times": {"this_property": ["The learned potential PET-OMat, first guess at the structure, which DFT may not use (12 atoms): 7 s on 4 vCPUs (AMD EPYC).", "The learned potential PET-OMat, screening and relaxations of candidate slabs, 3 runs (at most 128 atoms): from 69 s (1 face) to 3.8 min (8 faces) on 16 vCPUs (AMD EPYC), summing to 6.4 min.", "Our DFT code, r²SCAN relaxation in a fixed cell, 11 runs (cell with vacuum): from 16 s (24 atoms, 9 k-points, 5 steps) to 2.2 min (72 atoms, 18 k-points, 6 steps) on 16 vCPUs (AMD EPYC), summing to 11 min.", "Our DFT code, r²SCAN single point, 12 runs (cell with vacuum): from 13 s (24 atoms, 25 k-points) to 2.2 min (72 atoms, 36 k-points) on 16 vCPUs (AMD EPYC), summing to 8.9 min.", "Our DFT code, r²SCAN single point, 7 runs: from 15 s (12 atoms, 150 k-points) to 1.8 min (12 atoms, 864 k-points) on 4 vCPUs (AMD EPYC), summing to 4.2 min.", "Our DFT code, r²SCAN single point with band energies, 5 runs (cell with vacuum): from 40 s (36 atoms, 25 k-points, bands at 16 k-points) to 3.1 min (72 atoms, 36 k-points, bands at 14 k-points) on 16 vCPUs (AMD EPYC), summing to 9.1 min.", "Our DFT code, r²SCAN single point with band energies, 2 runs (12 atoms, bands at 1 k-point): 5 s (32 k-points) and 8 s (5×5×5 k-mesh) on 4 vCPUs (AMD EPYC).", "Our DFT code, HSE06 single point with band energies, 2 runs (12 atoms, 5×5×5 k-mesh): 33 s (bands at 1 k-point) and 62 s (bands at 3 k-points) on 16 vCPUs (AMD EPYC).", "Our DFT code, HSE06 single point, 5 runs (cell with vacuum): from 50 s (24 atoms, 9 k-points) to 5.9 min (48 atoms, 8 k-points) on 16 vCPUs (AMD EPYC), summing to 14 min.", "Together these used 14 vCPU-hours.", "These runs were for 5 cuts of its faces together."]}}